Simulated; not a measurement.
{"formula": "AgPd4Se8", "space_group": "F-43m", "property": "relaxed structure and formation energy", "method": {"name": "r²SCAN", "program": "dft", "known_error": "On compounds other than oxides and halides in our tests, it missed measured formation enthalpies by 0.06 eV per atom and volumes by 1.6% on average. Its competing phases and elements may have used any of our builds. Put on one zero, their energies agreed within 0.13 meV per atom in nine of ten, but about one magnetic run in fifty ended in another state."}, "notes": ["A learned potential took the relaxation's first steps, and DFT finished it. No distortion of lower symmetry was looked for, except any that an order of spins or orbitals brings, so the crystal may be unstable against one.", "The hull is built from a list of measured and predicted phases of these elements, in the same method. Most of those were relaxed by a learned potential and then loosely by DFT, which in a few left the potential's cell as it was.", "In our tests the cohesive energies of 22 transition metals missed by 0.4 eV per atom on average, and a compound carries its elements' errors in proportion.", "The states at the Fermi level are averaged over about 0.1 eV.", "A label such as Se1 counts that element's sites, in the structure's order.", "The formation energy is relative to fcc Ag, fcc Pd (ferromagnetic in r²SCAN, unlike the real metal; the moments lower that metal by about 10 meV per Pd atom) and trigonal Se.", "Our list of phases has no other structure of this formula, so none was compared."], "structure": {"cell": {"a": 10.616}, "sites": [["Ag", "4a", 0, 0, 0], ["Pd", "16e", 0.3776, 0.3776, 0.3776], ["Se", "16e", 0.1394, 0.1394, 0.1394], ["Se", "16e", 0.6139, 0.6139, 0.6139]], "relaxed_in": "r²SCAN", "before_relaxation": {"source": "a calculated one from the Alexandria database", "space_group": "F-43m", "cell": {"a": 10.745}, "sites": [["Ag", "4a", 0, 0, 0], ["Pd", "16e", 0.3773, 0.3773, 0.3773], ["Se", "16e", 0.1403, 0.1403, 0.1403], ["Se", "16e", 0.6123, 0.6123, 0.6123]]}}, "values": {"formation_energy_eV_per_atom": -0.274, "energy_above_hull_meV_per_atom": 36, "cohesive_energy_eV_per_atom": 3.31, "band_gap_eV": 0.0, "states_at_fermi_level_per_eV_per_atom": 0.45, "unenhanced_sommerfeld_coefficient_mJ_per_K2_per_mol_of_atoms": 1.06, "density_g_per_cm3": 6.47, "volume_Å3_per_atom": 23.01, "magnetic_order": "none", "dimensions_of_bonding": 3, "is_polar": false, "nearest_neighbours_Å": {"Pd–Se": 2.51, "Ag–Se": 2.56}, "neighbours": {"Ag": "4 Se at 2.56 Å [AgSe₄ tetrahedron]", "Pd": "6 Se (3 at 2.51 and 3 at 2.54 Å) [PdSe₆ octahedron, angles 82 to 96°]", "Se1": "3 Pd at 2.54 Å and 1 Ag at 2.56 Å", "Se2": "3 Pd at 2.51 Å"}, "shortest_distances_of_other_pairs_Å": {"Pd–Pd": 3.68}, "lowest_mixture_of_other_formulas": [{"formula": "PdSe2", "space_group": "Pbca", "share_of_atoms": 0.808, "formation_energy_eV_per_atom": -0.325, "structure_is_from": "the Materials Project"}, {"formula": "Ag2Pd3Se4", "space_group": "P2_1/c", "share_of_atoms": 0.115, "formation_energy_eV_per_atom": -0.317, "structure_is_from": "our own calculations"}, {"formula": "Ag2Se", "space_group": "P2_12_12_1", "share_of_atoms": 0.077, "formation_energy_eV_per_atom": -0.132, "structure_is_from": "the Materials Project"}], "energy_above_that_mixture_meV_per_atom": 36}, "notes_on_the_results": {"notes": ["Through its 4 Se, Ag shares corners with 12 Pd. Through its 6 Se, Pd shares edges with 6 Pd, and corners with 3 Ag.", "The relaxed crystal is itself among the listed phases, one from Alexandria.", "No lower state came from starting with parallel spins."]}, "run_times": {"relaxation_and_ground_state": ["The learned potential PET-MAD, first guess at the structure, which DFT may not use (13 atoms): 13 s on 4 vCPUs (Intel Xeon).", "r²SCAN single point, 5 runs (13 atoms): from 14 s (5×5×5 k-mesh, light settings) to 27 s (7×7×7 k-mesh) on 4 vCPUs (AMD EPYC), summing to 1.9 min.", "r²SCAN relaxation (13 atoms, 5×5×5 k-mesh, 5 steps): 31 s on 4 vCPUs (AMD EPYC).", "r²SCAN single point with band energies (13 atoms, 6×6×6 k-mesh, bands at 47 k-points): 15 s on 16 vCPUs (AMD EPYC).", "Together these used 15 vCPU-minutes."]}}